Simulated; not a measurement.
{"formula": "Ba3GeS5", "space_group": "Pnma", "property": "lattice thermal conductivity", "of": {"temperature_K": 600}, "method": {"name": "the phonons' Boltzmann equation with three-phonon, four-phonon and isotope scattering, and wave-like tunnelling between branches, on forces from r²SCAN+rVV10", "program": "The DFT code, phono3py 4.13 and FourPhonon 1.3, with our own scripts for the force constants", "known_error": "In our tests near 300 K, some in PBEsol, crystals that were too anharmonic for this method or had imaginary modes came out at 0.3 to 4 times the measured value."}, "notes": ["An element's sites are numbered in the order in which the structure lists them.", "Wavevectors q are in the reciprocal axes of the conventional cell.", "The remaining notes are on the crystal's structure and ground state.", "The gap in r²SCAN+rVV10 is typically 20 to 30% too narrow, by our tests."], "caution": "Some of these results are doubtful; see the notes after them.", "structure": {"cell": {"a": 12.001, "b": 9.564, "c": 8.599}, "sites": [["Ba", "4c", 0.0203, 0.25, 0.1128], ["Ba", "8d", 0.182, 0.0179, 0.5761], ["Ge", "4c", 0.4008, 0.25, 0.8054], ["S", "4c", 0.2188, 0.25, 0.8493], ["S", "4c", 0.2657, 0.25, 0.3182], ["S", "4c", 0.4988, 0.25, 0.0201], ["S", "8d", 0.0557, 0.5593, 0.1801]], "relaxed_in": "r²SCAN+rVV10", "starting_structure": "a measured one from the Crystallography Open Database"}, "values": {"conductivity_W_per_m_K": null}, "ground_state": {"method": "r²SCAN+rVV10", "program": "dft", "energy_above_hull_meV_per_atom": 0, "magnetic_order": "none"}, "notes_on_the_results": {"notes": ["The conductivity isn't settled, since at 600 K the calculated widths of its phonons are on average 8.6% of their frequencies, and we trust this perturbation theory only up to 8%. The fitted force constants give no imaginary phonon.", "The solution itself came to 0.54 W/(m K), as a mean over directions. That and the figures below may be far off, and count as no values. In our tests, crystals that were too anharmonic mostly came out at 0.4 to 0.9 times their measured conductivities, but CuI at 4 times. The force constants were fitted to the forces in 40 randomly displaced supercells, with Born charges found by perturbation theory with r²SCAN.", "By direction, the solution came to 0.50 W/(m K) along a, 0.55 along b and 0.56 along c.", "The heat capacity is 1.48 MJ/(m³ K). In displacements as large as classical thermal motion's, the cubic forces are 27% of the harmonic ones. The strongest bonds set that figure, which says little of a loosely held atom. Over all the modes, most of which carry little heat, the phonons' widths are on average 8.6% of their frequencies. Four-phonon collisions make 18% of the scattering of those that carry the heat.", "Half of the heat is carried by phonons below 32 cm⁻¹, and nine tenths below 90, in a spectrum that reaches 446 and whose widest gap runs from 235 to 379. Half is carried by free paths of over 10 nm, in modes that hold 0.42% of the heat capacity. Half is carried by phonons that are faster than 2.0 km/s, and half by those that live longer than 5.1 ps. These medians follow whichever modes still carry the heat, so more scattering can raise them.", "By frequency, in steps of 20 cm⁻¹ from zero, the shares of the heat are 14, 57, 11, 5, 4, 2, 1 and 1%, with 4% above 160. By branch, counted from the lowest at each wavevector, the first 6 carry 23, 26, 26, 3, 1 and 0%, and the other 102 together 20%.", "These are the 8 modes with the largest shares of the heat on this mesh of 125 wavevectors, each with its number of equivalent wavevectors, its frequency, speed and lifetime, and their joint share: branch 3 at q = (0, 0, 1/5), ×2, 30 cm⁻¹, 3.6 km/s, 10 ps, 6.4%; branch 3 at q = (1/5, 0, 0), ×2, 22 cm⁻¹, 3.9 km/s, 12 ps, 5.4%; branch 3 at q = (0, 1/5, 0), ×2, 32 cm⁻¹, 4.1 km/s, 6.8 ps, 4.8%; branch 3 at q = (1/5, 0, 1/5), ×4, 36 cm⁻¹, 3.3 km/s, 4.9 ps, 3.8%; branch 2 at q = (1/5, 0, 1/5), ×4, 22 cm⁻¹, 2.1 km/s, 10 ps, 3.4%; branch 1 at q = (1/5, 0, 0), ×2, 12 cm⁻¹, 2.1 km/s, 23 ps, 3.0%; branch 1 at q = (1/5, 1/5, 1/5), ×8, 26 cm⁻¹, 2.0 km/s, 5.6 ps, 2.8%; branch 2 at q = (1/5, 1/5, 0), ×4, 21 cm⁻¹, 2.3 km/s, 7.9 ps, 2.7%. The modes nearest Γ also stand for the longer waves that the mesh misses, so their shares, and those of the lowest frequencies, depend on the mesh. The four-phonon rates are sampled at random, so the lifetime and share of a mode that is scattered mostly that way can be far off.", "It would be 14% higher without four-phonon scattering, 1% higher with one isotope of each element, and the same by relaxation times. Tunnelling between modes gives 42% of it, or 0.23 W/(m K), which is left out of the shares of the heat above. Our own correction for the longest sound waves, which phono3py's mesh samples poorly, gives 12% of the conductivity. In grains of 100 nm, whose walls scatter every phonon, it is 0.49 W/(m K), or 91% as much. That includes 0.23 W/(m K) of tunnelling, which was calculated again with the walls' scattering added to the modes' widths. Of the heat in those grains, tunnelling aside, half is carried below 33 cm⁻¹ and nine tenths below 101, and the lowest three branches carry 71%. With tunnelling, the conductivity within such a grain is 0.45 W/(m K) along a, 0.52 along b and 0.51 along c. Tunnelling isn't calculated again for the mean values without four-phonon scattering and with one isotope of each element, but is held at 0.23 W/(m K).", "By the fitted force constants, the lowest optical mode at Γ is 44 cm⁻¹, moving the atoms mostly along c, with 90% of its kinetic energy on Ba (89% on Ba2); and the lowest mode of the waves that double the cell, at q = (1/2, 0, 0), is 29 cm⁻¹, moving the atoms mostly along c, with 70% of its kinetic energy on Ba (50% on Ba2 and 19% on Ba1) and 21% on S. Under 40 cm⁻¹ the fit can be off by tens of cm⁻¹, and can hide a weak instability. A mode can be low because its atoms are heavy, so these shares needn't show which atom is held most loosely.", "At 600 K its phonons are strongly damped. Heat then also shifts their frequencies, which is left out, and can change the value by a third or more.", "A separate calculation of its harmonic spectrum, by frozen waves, found no imaginary mode at its own wavevectors."]}, "run_times": {"this_property": ["Drawing of randomly displaced supercells: 3 s on 4 vCPUs (AMD EPYC).", "r²SCAN+rVV10 single point, 44 runs: from 27 s (108 atoms, 4 k-points) to 2.2 min (180 atoms, 2×2×2 k-mesh) on 16 vCPUs (AMD EPYC), summing to 32 min.", "r²SCAN DFPT permittivity and Born charges with their ground state (36 atoms, 24 k-points, further k-points of its own for the field's response): 4 s on one H100 GPU.", "phono3py and FourPhonon, phonon Boltzmann transport with three-phonon scattering and randomly sampled four-phonon processes, after a fit of force constants to given forces (36 atoms, 125 three-phonon q-points): 12 min on 16 vCPUs (AMD EPYC).", "Together these used 12 vCPU-hours and 4 s of an H100."]}}